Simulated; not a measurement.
{"formula": "BaAlSi", "space_group": "P6_3/mmc", "property": "optical response and colour of a metal", "method": {"name": "r²SCAN", "program": "dft", "known_error": "In our tests on 21 metals, its reflectance near 633 nm missed the measured one by 4 percentage points in the median, but by 19 to 28 in copper, TiN and AuAl₂, and in an earlier test by 38 in VN."}, "notes": ["The spectrum is that of independent particles, without local fields or spin–orbit coupling. The free electrons' damping isn't calculated, but taken as 0.1 eV. The transitions between bands are smeared by 0.1 eV, and their lifetimes, which would smooth peaks and dips, are left out.", "A reflectance is a flat surface's at normal incidence, and the colour is that of its mirror reflection in daylight. They and ε are means over polarisations. The film is free-standing and has that mean ε, and the sunlight is AM1.5G. The sphere is far smaller than the wavelength, and a value for a range is a mean over photon energy.", "The lowest plasmon is taken as the first energy at which ε₁ rises through zero with an ε₂ under 2, or under 5 if that zero is sharp. The strongest peak of energy loss can lie far higher. Over 8 eV ε₁ often grazes zero, so the plasmon can be many eV wide, and another zero could have counted. Its energy hasn't been tested against measurement."], "values": {"unscreened_plasma_energy_of_free_electrons_eV": 3.34, "least_unscreened_plasma_energy_over_polarisations_eV": 2.24, "polarisation_of_plasmon_and_onset": "across c", "lowest_plasmon_eV": 11.21, "interband_onset_eV": null, "reflectance_percent": {"450 nm": 35, "550 nm": 36, "633 nm": 37, "650 nm": 36}, "permittivity_at_633_nm": {"ε1": 10, "ε2": 9.9}, "interband_ε2": {"0.5 eV": 0.68, "0.75 eV": 2.1, "1 eV": 14, "1.25 eV": 11, "1.5 eV": 5.4, "2 eV": 10, "3 eV": 13, "5 eV": 8.3}, "colour_CIELAB": {"L*": 67, "a*": -1, "b*": 0, "C*": 1}, "sunlight_absorbed_by_an_opaque_piece_percent": 61, "daylight_through_a_10_nm_film_percent": 38, "width_of_hyperbolic_range_eV": 0.2, "absorption_of_a_small_sphere_in_water_um2_per_um3": {"400 to 700 nm": 11, "700 to 1350 nm": 8.2}, "mean_interband_ε2_from_800_to_2500_nm": 7.0}, "structure": {"cell": {"a": 4.304, "c": 31.264}, "sites": [["Ba", "2a", 0, 0, 0], ["Ba", "4e", 0, 0, 0.1667], ["Al", "2c", "1/3", "2/3", 0.25], ["Al", "4f", "1/3", "2/3", 0.0836], ["Si", "2d", "1/3", "2/3", 0.75], ["Si", "4f", "1/3", "2/3", 0.583]], "relaxed_in": "r²SCAN", "starting_structure": "a guess, made by putting other elements into another crystal's structure, and relaxing or resizing it with learned potentials"}, "ground_state": {"method": "r²SCAN", "program": "dft", "energy_above_hull_meV_per_atom": 0, "magnetic_order": "none"}, "notes_on_the_results": {"notes": ["The free electrons' plasma energy is 3.34 eV (3.8 across c and 2.2 along c). The plasmon is given for light polarised across c, where the crystal conducts best. That polarisation's ε₁ first rises through zero at 0.86 eV, but with an ε₂ of 7.0 that is too damped to count as a plasmon. The lowest zero that is sharp, or has little loss, is the plasmon at 11.21 eV. By axis, the lowest plasmons are: none under 8 eV (a zero at 0.86 eV is too damped) across c and 0.53 eV along c.", "Up to 8 eV, the mean ε₂ of the transitions between bands has local peaks of 13 at 1.1 eV and 16 at 3.3 eV. For light polarised across c, the ε₂ of the transitions between bands is already over 1 at 0.3 eV, the lowest energy that is looked at, so no onset is given. But it falls under 1 higher up. Counting only energies below 5 eV, it stays there longest from 0.47 eV, and that stretch ends at 0.68 eV. A clear window, in which it stays under 1 just above the plasmon, is looked for only where the plasmon lies under 5 eV.", "At 633 nm, depending on the polarisation, it reflects 40% across c and 31% along c, a contrast of 9 points.", "Between 0.5 and 5 eV, a small sphere of it in water absorbs with its most prominent peak at 0.79 eV, where its cross-section for each volume is 10 μm² per μm³ and ε is −4.0 + 5.5i for the polarisation that absorbs most. By 5 eV that cross-section has risen further, to 70. The sphere's plasmon needs ε₁ near −3.5 and a small ε₂.", "From 0.57 eV to 0.77 eV the crystal is hyperbolic: ε₁ is negative for one polarisation and positive for another, and in both larger in size than ε₂. The loss matters least at 0.64 eV, where ε is −18 + 6.1i across c and 8.1 + 2.5i along c. Its lower end is set by the positive ε₁, and just beyond it ε is 2.6 + 3.2i along c. Its upper end is set by the negative ε₁, and just beyond it ε is −4.7 + 5.4i across c."]}, "run_times": {"this_property": ["r²SCAN single point with independent-particle optics (18 atoms, 200 k-points, 220 bands, k·p interpolation between the k-points): 6.5 min on 4 vCPUs (Intel Xeon)."]}}